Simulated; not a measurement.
{"formula": "Na2SiP2", "space_group": "Ibam", "property": "relaxed structure and formation energy", "method": {"name": "r²SCAN", "program": "dft", "known_error": "On compounds other than oxides and halides in our tests, it missed measured formation enthalpies by 0.06 eV per atom and volumes by 1.6% on average. Its competing phases and elements may have used any of our builds. Put on one zero, their energies agreed within 0.13 meV per atom in nine of ten, but about one magnetic run in fifty ended in another state."}, "notes": ["A learned potential took the relaxation's first steps, and DFT finished it. No distortion of lower symmetry was looked for, except any that an order of spins or orbitals brings, so the crystal may be unstable against one.", "The hull is built from a list of measured and predicted phases of these elements, in the same method. Most of those were relaxed by a learned potential and then loosely by DFT, which in a few left the potential's cell as it was.", "The formation energy is relative to bcc Na, diamond Si and black P (measured enthalpies usually start from red P or else from white P, which lies higher).", "Our list of phases has no other structure of this formula, so none was compared.", "The gap in r²SCAN is typically 20 to 30% too narrow, by our tests."], "structure": {"cell": {"a": 6.349, "b": 11.446, "c": 5.985}, "sites": [["Na", "8j", 0.1499, 0.3564, 0], ["Si", "4a", 0, 0, 0.25], ["P", "8j", 0.1878, 0.1049, 0]], "relaxed_in": "r²SCAN", "before_relaxation": {"source": "a calculated one, made by putting other elements into a structure from the Materials Project or the Crystallography Open Database and relaxing it with the learned potential PET-OMat", "space_group": "Ibam", "cell": {"a": 6.325, "b": 11.568, "c": 6.067}, "sites": [["Na", "8j", 0.1504, 0.3557, 0], ["Si", "4a", 0, 0, 0.25], ["P", "8j", 0.1858, 0.105, 0]]}}, "values": {"formation_energy_eV_per_atom": -0.525, "energy_above_hull_meV_per_atom": 0, "cohesive_energy_eV_per_atom": 3.24, "band_gap_eV": 1.16, "gap_is_direct": false, "least_direct_gap_eV": 1.55, "density_g_per_cm3": 2.08, "volume_Å3_per_atom": 21.74, "magnetic_order": "none", "dimensions_of_bonding": 3, "is_polar": false, "nearest_neighbours_Å": {"Si–P": 2.26, "Na–P": 2.89}, "neighbours": {"Na": "5 P at 2.89 to 3.20 Å and 2 Si at 3.14 Å [1 more P at 3.44 Å]", "Si": "4 P at 2.26 Å [SiP₄ tetrahedron, angles 97 to 116°]", "P": "2 Si at 2.26 Å (83° apart) and 5 Na at 2.89 to 3.20 Å"}, "shortest_distances_of_other_pairs_Å": {"Si–Si": 2.99, "Na–Na": 3.55}, "lowest_mixture_of_other_formulas": [{"formula": "Na5SiP3", "space_group": "P2_1/c", "share_of_atoms": 0.6, "formation_energy_eV_per_atom": -0.548, "structure_is_from": "the Materials Project"}, {"formula": "NaSi2P3", "space_group": "C2", "share_of_atoms": 0.4, "formation_energy_eV_per_atom": -0.37, "structure_is_by_analogy": true}], "energy_above_that_mixture_meV_per_atom": -49}, "notes_on_the_results": {"notes": ["Through its 5 P, Na shares edges with 7 Na and 2 Si, and corners with 6 Na (Na–P–Na 86 to 165°) and 6 Si. Through its 4 P, Si shares edges with 4 Na and 2 Si, and corners with 12 Na.", "The relaxed crystal is itself among the listed phases, one built by analogy with a form of K₂SiP₂.", "No moments survive from a start with parallel spins.", "The band gap is indirect, from a point near k = (0.54, 0, 0) to a point near k = (0, 1, 0.25). The least direct gap lies at the zone-boundary point k = (0, 1, 0). Here k is in the reciprocal axes of the conventional cell."]}, "run_times": {"relaxation_and_ground_state": ["The learned potential PET-MAD, first guess at the structure, which DFT may not use (10 atoms): 11 s on 4 vCPUs (Intel Xeon).", "r²SCAN single point, 2 runs (10 atoms): 9 s (200 k-points) and 10 s (48 k-points, spin-polarised) on 4 vCPUs (Intel Xeon).", "r²SCAN relaxation (10 atoms, 48 k-points, 5 steps): 9 s on 4 vCPUs (Intel Xeon).", "r²SCAN single point with band energies, 3 runs (10 atoms, 48 k-points): from 8 s (bands at 22 k-points) to 13 s (bands at 35 k-points) on 4 vCPUs (Intel Xeon), summing to 33 s.", "Together these used 4.8 vCPU-minutes."]}}